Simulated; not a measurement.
{"formula": "Cs3RbNa2As2", "space_group": "P3m1", "property": "orbital make-up of the electronic states", "method": {"name": "r²SCAN+rVV10, with Löwdin's projections of the states", "program": "our DFT code", "known_error": "In our tests on 61 crystals, our DFT code and VASP agreed within 0.05 eV on a centre and 1 point on a share nine times in ten, but another choice of orbitals often changes a share by 10 to 60% of itself, and typically moves a centre by 0.1 eV, or by 0.3 for an early metal's d and 0.7 for a metal's p."}, "notes": ["Our DFT code projects the states on free atoms' orbitals, made orthogonal by Löwdin's method, and our own script averages over energy, so counts and shares are approximate.", "A shell's centre is the mean energy of the middle 80% of its filled states, over all its element's atoms, and its marks are the means around their 10% and 90% points. Its count includes its share of the bonds, so a formally empty shell has one too.", "Energies are from the valence-band top, and states are counted down to −17 eV. A shell may have gaps between its marks, so its centre is a mean and needn't be a level. Weight in a distant band can pull a mark far out, and the centre too.", "The shares of the highest filled and the lowest empty state are means over any states that are degenerate with them. Those within 0.3 eV can differ, since a flatter band nearby can outweigh that state.", "The empty d shell of Cs isn't projected on, so the other atoms' shares take in part of that weight.", "These states are calculated without spin–orbit coupling, which would split Cs 5p and Rb 4p."], "caution": "Some of these results are doubtful; see the notes after them.", "values": {"filled_shells": {"Cs 5p": {"electrons_per_atom": 5.9, "centre_eV": -9.59, "lower_mark_eV": -10.2, "upper_mark_eV": -9.0}, "Rb 4p": {"electrons_per_atom": 6.0, "centre_eV": -12.27, "lower_mark_eV": -12.3, "upper_mark_eV": -12.2}, "As 4s": {"electrons_per_atom": 1.8, "centre_eV": -8.39, "lower_mark_eV": -9.7, "upper_mark_eV": -8.2}, "As 4p": {"electrons_per_atom": 4.7, "centre_eV": -0.38, "lower_mark_eV": -1.0, "upper_mark_eV": -0.1}}, "shares_within_0.3_eV_of_the_valence_band_top_percent": {"As 4p": 88, "the rest": 12}, "shares_within_0.3_eV_of_the_conduction_band_bottom_percent": {"As 4s": 16, "As 4p": 11, "the rest": 73}, "shares_of_the_highest_filled_state_percent": {"As 4p": 91, "the rest": 9}, "shares_of_the_lowest_empty_state_percent": {"As 4s": 19, "the rest": 81}}, "structure": {"cell": {"a": 5.422, "c": 11.96}, "sites": [["Cs", "1a", 0, 0, 0], ["Cs", "1a", 0, 0, 0.3247], ["Cs", "1b", "1/3", "2/3", 0.5092], ["Rb", "1b", "1/3", "2/3", 0.8273], ["Na", "1c", "2/3", "1/3", 0.1608], ["Na", "1c", "2/3", "1/3", 0.6763], ["As", "1a", 0, 0, 0.6745], ["As", "1b", "1/3", "2/3", 0.1616]], "relaxed_in": "r²SCAN+rVV10", "starting_structure": "a calculated one from the Open Quantum Materials Database"}, "ground_state": {"method": "r²SCAN+rVV10", "program": "our DFT code", "energy_above_hull_meV_per_atom": 3, "magnetic_order": "none"}, "notes_on_the_results": {"notes": ["The highest energy at which Cs 5p holds most of the states is −9.07 eV, and the next band begins 0.50 eV above that. The highest energy at which Rb 4p holds most of the states is −12.22 eV, and the next band begins 1.90 eV above that.", "The rest of the states lies in shells that aren't named, such as most elements' outer s, or in no orbital, as between the atoms. At the conduction-band bottom it is so large that the named shells are a poor description. Most metals' empty p shells aren't projected on, so their neighbours' counts and shares take in part of that weight.", "The remaining notes are on the crystal's structure and ground state.", "The crystal's strongest bonds, judged by their lengths, formed layers before its relaxation, and now form a three-dimensional network.", "At its size, the gap in r²SCAN+rVV10 is typically 20 to 40% too narrow, by our tests, and can be under half the real one."]}, "run_times": {"this_property": ["Our DFT code, r²SCAN+rVV10 single point with density of states (8 atoms, 108 k-points, 720-point k-mesh for the density of states): 21 s on 16 vCPUs (Intel Xeon)."]}}